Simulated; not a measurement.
{"formula": "La2CoIr3Ge4", "space_group": "P-4m2", "property": "Bader charges", "method": {"name": "r²SCAN, with Bader's analysis of the density", "program": "our DFT code", "known_error": "In our tests on over 100 crystals, our DFT code's and VASP's mean charges of an element differed by 0.01 e in the median, and by about 0.3 e at most, in perchlorates, where our DFT code's match a calculation with all the electrons."}, "notes": ["Sites are numbered by element in the order of the structure's list, and are given only where an element's atoms differ by 0.05 e or more.", "A Bader charge is not an oxidation state: in a salt it's usually smaller, and in an alloy it also counts how the atoms share the space.", "Our own script averages the atoms' charges, and gives any maximum of the density on a bond between two like atoms of a non-metal or metalloid to those atoms.", "Electrons between the atoms, as in an electride, count as an atom's unless the density has a maximum there.", "The values leave out spin–orbit coupling.", "The remaining notes are on the crystal's structure and ground state.", "r²SCAN puts the magnetic metals Cr, Fe and Co too low in energy beside many of their compounds, so one that has been made can seem unstable, most of all where that element is among its competing phases.", "r²SCAN can give a metal moments that are too large, or that the real one lacks, and can choose the wrong order."], "structure": {"cell": {"a": 4.328, "c": 9.879}, "sites": [["La", "2g", 0, 0.5, 0.2489], ["Co", "1a", 0, 0, 0], ["Ir", "1b", 0.5, 0.5, 0], ["Ir", "2g", 0, 0.5, 0.6269], ["Ge", "1c", 0.5, 0.5, 0.5], ["Ge", "1d", 0, 0, 0.5], ["Ge", "2g", 0, 0.5, 0.8786]], "relaxed_in": "r²SCAN", "starting_structure": "a calculated one from the Alexandria database"}, "values": {"mean_charges_e": {"La": 1.63, "Co": -0.06, "Ir": -1.24, "Ge": 0.13}, "charges_of_unlike_sites_e": {"Ir1": -1.13, "Ir2": -1.29, "Ge1": 0.28, "Ge2": 0.28, "Ge3": -0.02}, "mean_basin_volumes_Å3": {"La": 20.3, "Co": 14.3, "Ir": 22.7, "Ge": 15.5}}, "ground_state": {"method": "r²SCAN", "program": "our DFT code", "energy_above_hull_meV_per_atom": 35, "magnetic_order": "antiferromagnetic"}, "run_times": {"this_property": ["Our DFT code, r²SCAN single point with Bader charges (20 atoms, 256 k-points, spin-polarised): 2.1 min on 16 vCPUs (AMD EPYC)."]}}